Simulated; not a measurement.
{"formula": "MgGaN", "space_group": "P4/nmm", "property": "surface energy and work function", "of": {"face": "(1 0 0)", "termination": "half a plane of MgGaN, with MgGaN at 1.59 Å beneath it as cut"}, "method": {"name": "r²SCAN on a slab", "program": "dft", "known_error": "In our r²SCAN tests, work functions were 0.2 eV too low on average and up to 0.7 (37 faces of 16 crystals), and five elements' mean surface energies within 21% of measurement; compounds' are untested."}, "notes": ["The surface stress is rough: in our test on one face of a metal, it went from 0.8 to 1.9 N/m with the mesh and the thickness.", "The cut leaves half of one plane on each side, and a face that ends in a whole plane can have very different values.", "The cut breaks 16.9 Mg–N (2.26 Å) and 8.5 Ga–Ga (2.62 Å) bonds per nm², for the two new faces together.", "The slab is bare and stoichiometric. A learned potential (PET-OMat) chose its cut and starting positions, from which r²SCAN relaxed it. A reconstruction may have been missed, and no other thickness was tried."], "values": {"surface_energy_J_per_m2": 1.06, "work_function_eV": 3.72, "tensile_surface_stress_averaged_over_directions_N_per_m": 0.5, "outer_atoms_move_out_from_slab_middle_A": {"Mg": -0.32, "Ga": 0.0, "N": -0.28}}, "structure": {"origin_choice": 2, "cell": {"a": 3.176, "c": 7.443}, "sites": [["Mg", "2c", 0.25, 0.25, 0.1271], ["Ga", "2c", 0.25, 0.25, 0.5909], ["N", "2c", 0.25, 0.25, 0.8401]], "relaxed_in": "r²SCAN", "starting_structure": "a guess, made by putting other elements into another crystal's structure, and relaxing or resizing it with learned potentials", "slab": {"atoms": 60, "thickness_A": 15.9, "surface_cell": {"a": 6.35, "b": 7.44, "gamma": 90.0}}}, "ground_state": {"method": "r²SCAN", "program": "dft", "energy_above_hull_meV_per_atom": 70, "magnetic_order": "none"}, "notes_on_the_results": {"notes": ["Another cut of this face gives 1.41 J/m²."]}, "run_times": {"this_property": ["The learned potential PET-OMat, first guess at the structure, which DFT may not use (6 atoms): 10 s on 4 vCPUs (AMD EPYC).", "The learned potential PET-OMat, screening and relaxations of candidate slabs, 3 runs (at most 112 atoms): from 19 s (1 face) to 2.9 min (14 faces) on 16 vCPUs, summing to 3.9 min.", "r²SCAN relaxation in a fixed cell, 5 runs (cell with vacuum): from 8 s (12 atoms, 144 k-points, 4 steps) to 51 s (60 atoms, 30 k-points, 6 steps) on 16 vCPUs, summing to 1.8 min.", "r²SCAN single point, 4 runs: from 11 s (12 atoms, 1,512 k-points) to 69 s (60 atoms, 72 k-points, cell with vacuum) on 16 vCPUs, summing to 2.4 min.", "r²SCAN single point, 5 runs: from 14 s (6 atoms, 2,916 k-points) to 34 s (6 atoms, 3,016 k-points) on 4 vCPUs (AMD EPYC), summing to 97 s.", "Together these used 2.3 vCPU-hours.", "These runs were for 5 cuts of its faces together."]}}